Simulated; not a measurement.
{"formula": "KMnNpCl6", "space_group": "P-31c", "property": "effective masses", "method": {"name": "r²SCAN+U+rVV10 without spin–orbit coupling or phonons, as the bare bands' conductivity masses, averaged over each edge's carriers at 300 K", "program": "The DFT code and BoltzTraP2 26.3.1"}, "notes": ["A carrier's mass is the harmonic mean over directions.", "The distance to the next band is the least at one k-point, among the states within 0.1 eV of the edge.", "The masses are averaged over magnetic domains.", "The moments are held in their order, which a real crystal may have lost at 300 K. Another order, even of nearly the same energy, can halve or double a heavy mass.", "Values are capped at 50 mₑ. A heavier mass is only rough, and the interpolation's noise can make it far too light.", "These masses can depend strongly on the U, and with the same U two codes differed by a quarter in one of our tests. Real carriers in such a crystal may hop as small polarons, which are left out.", "In reality an actinide's 5f bands are much changed by spin–orbit coupling and by correlation, which are left out, so the figures for any edge that is made of them are only a rough guide.", "The remaining notes are on the crystal's structure and ground state.", "A partly filled 5f shell has several states in r²SCAN, and a calculation can end in one that is up to 0.1 eV per atom above the lowest, with another gap and another ranking of the magnetic orders.", "The ground state's moments on neptunium are the spins alone, without the orbital moments that spin–orbit coupling brings. The real moments on neptunium, and their order, may be quite different, or they may vanish.", "r²SCAN puts the filled 5f levels of neptunium too high and the empty ones too low, so the real gap may be much wider than r²SCAN's, as it was by 1.5 to 2 eV in our tests of three dioxides.", "With spin–orbit coupling a gap in r²SCAN+U+rVV10 is usually too narrow, so it needn't be nearer the real one than the gap without.", "r²SCAN+U+rVV10 can choose the wrong magnetic order, or give one to a crystal that really has none."], "caution": "Some of these results are doubtful; see the notes after them.", "structure": {"cell": {"a": 6.888, "c": 12.969}, "sites": [["K", "2b", 0, 0, 0], ["Mn", "2c", "1/3", "2/3", 0.25], ["Np", "2d", "2/3", "1/3", 0.25], ["Cl", "12i", 0.022, 0.3787, 0.1353]], "relaxed_in": "r²SCAN+U+rVV10 (U = 1.7 eV on Mn)", "starting_structure": "a calculated one from the Alexandria database"}, "values": {"electron_mass_mₑ": "over 50", "electron_masses_by_direction_mₑ": {"in the ab plane": "over 50", "along c": "over 50"}, "electron_density_of_states_mass_mₑ": 20, "effective_density_of_conduction_states_at_300_K_per_cm3": 2.2e+21, "conduction_bottom_at": "M", "distance_to_the_next_conduction_band_of_its_spin_eV": 0.06, "hole_mass_mₑ": "over 50", "hole_masses_by_direction_mₑ": {"in the ab plane": "over 50", "along c": "over 50"}, "hole_density_of_states_mass_mₑ": 18, "effective_density_of_valence_states_at_300_K_per_cm3": 2e+21, "valence_top_at": "Γ", "distance_to_the_next_valence_band_of_its_spin_eV": 0.12}, "ground_state": {"method": "r²SCAN+U+rVV10", "program": "dft", "energy_above_hull_meV_per_atom": 66, "magnetic_order": "antiferromagnetic", "kind_of_order_is_decided_in_this_method": false}, "notes_on_the_results": {"notes": ["Electrons, whose edge lies at M: 62 mₑ in the ab plane and over 100000 along c, with a harmonic mean of 92. Their density-of-states mass, with all bands and valleys, is 19.5 mₑ. At the edge's own wavevector, the next band of its spin lies 0.10 eV higher. Among the states within 0.1 eV of the edge, that vertical distance falls to about 0.06 eV.", "Holes, whose edge lies at Γ: 140 mₑ in the ab plane and 40000 along c, with a harmonic mean of 210. Their density-of-states mass, with all bands and valleys, is 18.3 mₑ. At the edge's own wavevector, the next band of its spin lies 0.17 eV lower. Among the states within 0.1 eV of the edge, that vertical distance falls to about 0.12 eV.", "The gap of these bands, 1.90 eV, is well under HSE06's, 3.76, so their edges may be other states than the real ones, or have other shapes.", "The remaining notes are on the crystal's structure and ground state.", "The magnetic order is undecided, since the lowest states are too close to rank with confidence.", "A distortion to a lower symmetry strains the crystal by up to 0.9% and shifts atoms by up to 0.05 Å, which is averaged out in the structure that is given."], "on_the_method": {"known_error": "We have no test on magnets or on bands as narrow as its electrons' and holes', whose masses depend strongly on the functional and the U, and whose real carriers often hop as small polarons."}}, "run_times": {"this_property": ["r²SCAN+U+rVV10 single point with band energies, 5 runs (18 atoms, 96 k-points, spin-polarised): from 2.4 min (bands at 1 k-point) to 16 min (bands at 320 k-points) on 16 vCPUs, summing to 45 min.", "BoltzTraP2, band interpolation and Boltzmann transport (18 atoms, 14 bands, 56 irreducible k-points): 3 s on 4 vCPUs (AMD EPYC).", "Together these used 12 vCPU-hours."]}}